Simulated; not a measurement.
{"formula": "ZnWN2", "space_group": "P6_3/mmc", "property": "self-trapping of a carrier as a small polaron", "of": {"carrier": "hole"}, "method": {"name": "r²SCAN supercell at one k-point, searched from several distortions in PBEsol, with the carrier's self-interaction avoided by taking its energy from an orbital of the distorted, neutral cell and its forces from a run with a twentieth of it", "program": "VASP 6.6.1, with our DFT code for the permittivities", "known_error": "In 34 cases in oxides and halides, of which only three were free holes, it agreed with measurement on whether a carrier traps itself."}, "notes": ["The supercell has 96 atoms, and its images lie 10.1 Å apart. In that cell, at one mean-value k-point, away from Γ, VASP relaxed three starting distortions with PBEsol, in which none bound the hole, and then the likeliest of them with r²SCAN. In r²SCAN, at that k-point, the undistorted cell's highest filled orbital is 69% on W and 29% on N, counting only what lies within spheres about the atoms.", "A starting distortion around a single atom was calculated for W and N, and for no other element.", "The values leave out spin–orbit coupling."], "caution": "The crystal's structure or ground state is in some doubt; see the notes after the results.", "structure": {"cell": {"a": 2.904, "c": 10.768}, "sites": [["Zn", "2a", 0, 0, 0], ["W", "2c", "1/3", "2/3", 0.25], ["N", "4f", "1/3", "2/3", 0.6294]], "relaxed_in": "r²SCAN", "starting_structure": "a calculated one from the Open Quantum Materials Database"}, "values": {"trapping_energy_eV": 0.0}, "ground_state": {"method": "r²SCAN", "program": "our DFT code", "energy_above_hull_meV_per_atom": 35, "magnetic_order": "none"}, "notes_on_the_results": {"notes": ["No self-trapped hole was found. From the likeliest starting structure it spread too far to count as localised in both functionals, even when the forces that it exerts on the atoms were artificially increased. So the trapping energy is given as 0. A large polaron, wider than the cell, isn't ruled out.", "The remaining notes are on the crystal's structure and ground state.", "Another structure of this formula, one built by analogy with a form of ZnMoN₂, in space group P6_3mc, lies 24 meV per atom below the crystal.", "In r²SCAN, a gap as narrow as this crystal's is often half the real one, or less."]}, "run_times": {"this_property": ["Our DFT code, r²SCAN single point (8 atoms, 192 k-points): 8 s on 4 vCPUs (Intel Xeon Platinum 8375C).", "Our DFT code, r²SCAN DFPT Γ-point phonons, permittivity and Born charges with their ground state (8 atoms, 243 k-points, further k-points of its own for the field's response): 15 s on 16 vCPUs (AMD EPYC)."]}}